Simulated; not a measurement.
{"formula": "NiGa2GeO6", "space_group": "C2/c", "property": "dielectric response", "method": {"name": "r²SCAN+U (U = 2.4 eV on Ni) finite displacements for the vibrations and the Born charges, by forces and Berry phases, and HSE06 perturbation theory for the electronic permittivity, at 0 K, in its magnetic order", "program": "dft", "known_error": "In our tests of this method on magnetic insulators in which HSE06 gave a value, most of them with a U, the electronic permittivity was typically 5% from the measured one (12 crystals, whose mean errors reached 10%), and the static one typically 7% (15, many measured at room temperature, whose mean errors reached 21%)."}, "notes": ["The indices and the reflectance, at normal incidence, hold well below the gap and above the vibrations, and the polarisability is by Clausius and Mossotti's relation. A single permittivity is a mean over directions, and the single index and the reflectance follow from the mean electronic permittivity. The principal indices are listed lowest first, and the birefringence is their spread.", "Tensors have x along a and y in the plane of a and b, and a Born tensor is that of the atom at its site's listed position, with a row for each direction of the field. An element's sites are numbered in the structure's order.", "The listed frequencies are harmonic, at Γ and transverse, with each degenerate set given once. Stability away from Γ wasn't calculated.", "The remaining notes are on the crystal's structure and ground state.", "In our tests on oxides of divalent Mn or Ni, the gap in r²SCAN with a U was mostly too narrow, by up to 1.8 eV.", "r²SCAN+U can choose the wrong magnetic order, or give one to a crystal that really has none."], "caution": "Some of these results are doubtful; see the notes after them.", "structure": {"cell": {"a": 9.361, "b": 8.756, "c": 5.116, "beta": 98.01}, "sites": [["Ni", "4e", 0, 0.0858, 0.25], ["Ga", "8f", 0.1879, 0.4022, 0.2951], ["Ge", "4e", 0, 0.7361, 0.25], ["O", "8f", 0.106, 0.252, 0.082], ["O", "8f", 0.1136, 0.1006, 0.6285], ["O", "8f", 0.1284, 0.4129, 0.6298]], "relaxed_in": "r²SCAN+U (U = 2.4 eV on Ni)", "starting_structure": "a calculated one from the Alexandria database"}, "values": {"static_permittivity": 9.95, "electronic_permittivity": 3.74, "ionic_permittivity": 6.21, "refractive_index": 1.93, "principal_refractive_indices": [1.909, 1.941, 1.953], "birefringence": 0.044, "reflectance_below_the_gap": 0.101, "electronic_polarisability_Å3_per_formula_unit": 11.8, "static_permittivity_tensor": [[11.3, 0, -0.88], [0, 9.55, 0], [-0.88, 0, 8.99]], "electronic_permittivity_tensor": [[3.65, 0, 0.02], [0, 3.77, 0], [0.02, 0, 3.81]], "born_charges_e": [{"site": "Ni", "mean": 2.01, "tensor": [[1.58, 0, 0], [0, 2.33, 0], [-0.04, 0, 2.12]]}, {"site": "Ga", "mean": 2.96, "tensor": [[3.12, 0.05, 0.13], [-0.13, 2.8, -0.02], [0.09, 0.07, 2.96]]}, {"site": "Ge", "mean": 4.12, "tensor": [[3.95, 0, -0.33], [0, 4.18, 0], [-0.11, 0, 4.23]]}, {"site": "O1", "mean": -1.91, "tensor": [[-1.62, -0.34, -0.32], [-0.36, -1.85, -0.21], [-0.29, -0.11, -2.26]]}, {"site": "O2", "mean": -2.03, "tensor": [[-2.38, 0.15, -0.07], [0.14, -1.96, -0.07], [-0.08, -0.09, -1.75]]}, {"site": "O3", "mean": -2.09, "tensor": [[-1.89, -0.48, 0.42], [-0.53, -2.24, -0.1], [0.36, -0.13, -2.13]]}], "infrared_active_frequencies_cm-1": [147, 175, 195, 218, 227, 249, 255, 280, 288, 299, 316, 351, 368, 378, 413, 450, 450, 508, 525, 562, 629, 642, 663, 666, 700, 785, 793], "permittivity_that_each_adds": [0.29, 0.23, 0.05, 1.23, 0.09, 0.06, 0.11, 0.17, 0.1, 0.07, 0.03, 0.1, 0.19, 0.46, 1.03, 0.08, 0.51, 0.35, 0.11, 0.28, 0.4, 0.11, 0.02, 0.03, 0.0, 0.07, 0.03], "other_optical_frequencies_cm-1": [119, 145, 161, 169, 174, 182, 194, 212, 266, 271, 280, 314, 319, 338, 386, 390, 411, 438, 463, 466, 506, 513, 604, 617, 628, 639, 675, 684, 775, 796], "highest_polar_longitudinal_frequency_cm-1": 837}, "ground_state": {"method": "r²SCAN+U", "program": "dft", "energy_above_hull_meV_per_atom": 30, "magnetic_order": "antiferromagnetic"}, "notes_on_the_results": {"notes": ["Those differ slightly, which adds to the error of any difference between the runs, and can by itself fail a check.", "Perturbation theory here doesn't take r²SCAN with spin, so the electronic permittivity is HSE06's, on the same structure. The field's k-mesh was a little too coarse. So HSE06's response is corrected by half of the change that PBEsol+U shows from that mesh to a converged one, since HSE06's electronic permittivity changed by about that share in our tests. Uncorrected, the mean electronic permittivity is 3.72.", "Of the 6.21 that the ions add to the mean permittivity, 1.23 comes from the vibration at 218 cm⁻¹ (kinetic energy 63% O and 31% Ga), 1.03 from that at 413 cm⁻¹ (84% O) and 0.51 from that at 450 cm⁻¹ (87% O and 10% Ge). The lowest vibration that adds 0.1 or more is at 147 cm⁻¹ (51% Ga, 23% O and 19% Ni), and adds 0.29. The polar vibrations' mean frequency, weighted by what each adds and taken over inverse squares, is 287 cm⁻¹.", "The lowest optical vibration's kinetic energy is 60% Ga, 21% Ge and 13% O, and the highest one's 97% O.", "The structure's symmetry forbids piezoelectricity.", "For comparison, the crystal was relaxed again and calculated wholly in PBEsol, with a U of 6.2 eV on Ni. Its volume there is 0.5% larger. Its gap on the k-mesh is then 2.03 eV. That gives a mean electronic permittivity of 4.30 and a static one of 10.9, with the lowest vibration at 112 cm⁻¹. That relaxation, and any run in PBEsol with phonons or Berry phases, count in this record's times, but not in its values."]}, "run_times": {"this_property": ["r²SCAN+U finite-difference Γ-point phonons with their ground state (40 atoms, 45 k-points, spin-polarised): 10 min on 16 vCPUs (AMD EPYC).", "r²SCAN+U single point with Berry-phase polarisation, 31 runs (40 atoms, 72 k-points, spin-polarised): 30 s to 4.1 min each on 16 vCPUs, summing to 78 min.", "HSE06 single point (40 atoms, 12 k-points, spin-polarised): 32 s on 16 vCPUs (AMD EPYC).", "HSE06 DFPT permittivity and Born charges with their ground state (40 atoms, 12 k-points, spin-polarised): 55 min on 32 vCPUs (Intel Xeon).", "PBEsol+U single point (40 atoms, 24 k-points, spin-polarised): 22 s on 4 vCPUs (AMD EPYC).", "PBEsol+U single point, 2 runs (40 atoms, 96 k-points, spin-polarised): 14 to 32 s each on 16 vCPUs (AMD EPYC).", "PBEsol+U single point with band energies, 6 runs (40 atoms, 96 k-points, spin-polarised): from 15 s (bands at 10 k-points) to 57 s (bands at 47 k-points) on 16 vCPUs, summing to 3.7 min.", "PBEsol+U DFPT permittivity and Born charges with their ground state (40 atoms, 12 k-points, spin-polarised): 3.5 min on 16 vCPUs (AMD EPYC).", "PBEsol+U DFPT permittivity and Born charges with their ground state (40 atoms, 45 k-points, further k-points of its own for the field's response, spin-polarised): 3.5 min on 16 vCPUs (Intel Xeon).", "PBEsol+U relaxation (40 atoms, 24 k-points, spin-polarised, 5 steps): 18 s on 16 vCPUs (AMD EPYC).", "PBEsol+U DFPT Γ-point phonons, permittivity and Born charges with their ground state (40 atoms, 45 k-points, further k-points of its own for the field's response, spin-polarised): 6.5 min on 16 vCPUs (AMD EPYC).", "Together these used 58 vCPU-hours."]}}